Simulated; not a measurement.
{"formula": "VTe2", "space_group": "C2/m", "property": "Raman spectrum", "method": {"name": "harmonic modes at Γ, from force constants by displacements in r²SCAN+rVV10", "program": "The DFT code, with our own scripts for the modes and their symmetries", "known_error": "In our tests on 8 metals, half of 23 measured Raman lines were met within 2.1%, but three were 13 to 15% off."}, "notes": ["Only a few kinds of bond are examined in naming a mode's motion, so it may also stretch others.", "The lines' areas aren't calculated.", "Scattering by magnons is left out.", "The k-points can move a metal's low modes far: in our tests a denser mesh raised one by half in one metal, and made a large imaginary one real in another.", "Wavevectors q are in the reciprocal axes of the conventional cell.", "The values leave out spin–orbit coupling.", "The remaining notes are on the crystal's structure and ground state.", "A crystal with this formula and space group has been made, but this one began from another, predicted structure, and needn't have the same arrangement of atoms.", "r²SCAN+rVV10 can give a metal moments that are too large, or that the real one lacks, and can choose the wrong order.", "r²SCAN's large moments on V made several metals' volumes over 5% too large in our tests."], "caution": "Some of these results are doubtful; see the notes after them.", "structure": {"cell": {"a": 14.318, "b": 3.63, "c": 6.629, "beta": 115.93}, "sites": [["V", "4i", 0.2459, 0, 0.2815], ["Te", "4i", 0.1384, 0, 0.8185], ["Te", "4i", 0.3906, 0, 0.707]], "relaxed_in": "r²SCAN+rVV10", "starting_structure": "a calculated one from the Alexandria database"}, "values": {"lines_allowed_by_symmetry": 9, "strongest_line_cm-1": null, "strongest_line_percent_of_area": null, "strongest_line_efficiency_1e-9_per_cm_per_sr": null, "total_efficiency_1e-9_per_cm_per_sr": null, "lines": [{"frequency_cm-1": 71, "symmetry": "Ag", "kinetic_energy_and_motion": "Te 90%"}, {"frequency_cm-1": 82, "symmetry": "Bg", "kinetic_energy_and_motion": "Te 89%"}, {"frequency_cm-1": 100, "symmetry": "Bg", "kinetic_energy_and_motion": "Te 100%"}, {"frequency_cm-1": 105, "symmetry": "Ag", "kinetic_energy_and_motion": "Te 90%"}, {"frequency_cm-1": 111, "symmetry": "Ag", "kinetic_energy_and_motion": "Te 96%"}, {"frequency_cm-1": 148, "symmetry": "Ag", "kinetic_energy_and_motion": "Te 99%"}, {"frequency_cm-1": 190, "symmetry": "Bg", "kinetic_energy_and_motion": "V 89%; stretches V–Te"}, {"frequency_cm-1": 220, "symmetry": "Ag", "kinetic_energy_and_motion": "V 86%; stretches V–Te"}, {"frequency_cm-1": 266, "symmetry": "Ag", "kinetic_energy_and_motion": "V 89%; stretches V–Te"}], "optical_modes_by_where_symmetry_allows_them": {"Raman": "6Ag + 3Bg", "infrared": "2Au + 4Bu"}}, "ground_state": {"method": "r²SCAN+rVV10", "program": "dft", "energy_above_hull_meV_per_atom": 85, "magnetic_order": "ferromagnetic", "kind_of_order_is_decided_in_this_method": false}, "notes_on_the_results": {"notes": ["In r²SCAN+rVV10 the crystal has no gap, so any laser would be in resonance.", "Its harmonic spectrum, by frozen waves, has a mode of 97i cm⁻¹ at q = (0, 1/2, 1/2), so the crystal may distort at 0 K, and all of this is for the undistorted structure. r²SCAN can invent an imaginary mode in a magnetic metal: in our test it gave a stable ferromagnet (hcp Co) a large one, in two programs.", "The remaining notes are on the crystal's structure and ground state.", "The crystal lies 85 meV per atom above another structure of this formula, one built by analogy with a form of MnTe₂, in space group Pa-3.", "The magnetic order is undecided, since the lowest states are too close to rank with confidence."]}, "run_times": {"this_property": ["r²SCAN+rVV10 finite-difference Γ-point phonons with their ground state (6 atoms, 648 k-points, spin-polarised): 12 min on 16 vCPUs (Intel Xeon)."]}}